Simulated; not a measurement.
{"formula": "MgSc2S3", "space_group": "P-3m1", "property": "relaxed structure and formation energy", "method": {"name": "r²SCAN", "program": "dft", "known_error": "On compounds other than oxides and halides in our tests, it missed measured formation enthalpies by 0.06 eV per atom and volumes by 1.6% on average. Its competing phases and elements may have used any of our builds. Put on one zero, their energies agreed within 0.13 meV per atom in nine of ten, but about one magnetic run in fifty ended in another state."}, "notes": ["A learned potential took the relaxation's first steps, and DFT finished it. No distortion of lower symmetry was looked for, except any that an order of spins or orbitals brings, so the crystal may be unstable against one.", "The hull is built from a list of measured and predicted phases of these elements, in the same method. Most of those were relaxed by a learned potential and then loosely by DFT, which in a few left the potential's cell as it was.", "In our tests the cohesive energies of 22 transition metals missed by 0.4 eV per atom on average, and a compound carries its elements' errors in proportion.", "The states at the Fermi level are averaged over about 0.1 eV.", "A label such as S1 counts that element's sites, in the structure's order.", "The formation energy is relative to hcp Mg, hcp Sc (ferromagnetic in r²SCAN, unlike the real metal; the moments lower that metal by about 40 meV per Sc atom) and orthorhombic S₈.", "Our list of phases has no other structure of this formula, so none was compared."], "values": {"formation_energy_eV_per_atom": -1.951, "energy_above_hull_meV_per_atom": 23, "cohesive_energy_eV_per_atom": 5.06, "band_gap_eV": 0.0, "states_at_fermi_level_per_eV_per_atom": 0.35, "unenhanced_sommerfeld_coefficient_mJ_per_K2_per_mol_of_atoms": 0.83, "density_g_per_cm3": 3.28, "volume_Å3_per_atom": 17.73, "magnetic_order": "none", "dimensions_of_bonding": 3, "is_polar": false, "nearest_neighbours_Å": {"Sc–S": 2.54, "Mg–S": 2.6}, "neighbours": {"Mg": "6 S at 2.60 Å [MgS₆ octahedron]", "Sc": "6 S (3 at 2.54 and 3 at 2.69 Å) [ScS₆ octahedron, angles 86 to 93°]", "S1": "6 Sc at 2.54 Å", "S2": "3 Mg at 2.60 Å and 3 Sc at 2.69 Å"}, "shortest_distances_of_other_pairs_Å": {"Sc–Sc": 3.5, "Mg–Mg": 3.68, "Mg–Sc": 3.8}, "lowest_mixture_of_other_formulas": [{"formula": "ScS", "space_group": "P6_3/mmc", "share_of_atoms": 0.667, "formation_energy_eV_per_atom": -2.123, "structure_is_by_analogy": true}, {"formula": "MgS", "space_group": "Fm-3m", "share_of_atoms": 0.333, "formation_energy_eV_per_atom": -1.677, "structure_is_from": "the Materials Project"}], "energy_above_that_mixture_meV_per_atom": 23}, "structure": {"cell": {"a": 3.677, "c": 9.085}, "sites": [["Mg", "1a", 0, 0, 0], ["Sc", "2d", "1/3", "2/3", 0.347], ["S", "1b", 0, 0, 0.5], ["S", "2d", "1/3", "2/3", 0.8354]], "relaxed_in": "r²SCAN", "before_relaxation": {"source": "a calculated one from the Open Quantum Materials Database", "space_group": "P-3m1", "cell": {"a": 3.679, "c": 9.098}, "sites": [["Mg", "1a", 0, 0, 0], ["Sc", "2d", "1/3", "2/3", 0.347], ["S", "1b", 0, 0, 0.5], ["S", "2d", "1/3", "2/3", 0.8354]]}}, "notes_on_the_results": {"notes": ["Through its 6 S, Mg shares edges with 6 Mg and 6 Sc, and corners with 6 Sc. Through its 6 S, Sc shares edges with 3 Mg and 9 Sc, and corners with 3 Mg and 3 Sc (Sc–S–Sc 180°).", "The relaxed crystal is itself among the listed phases, one from OQMD.", "No lower state came from starting with parallel spins."]}, "run_times": {"relaxation_and_ground_state": ["The learned potential PET-MAD, first guess at the structure, which DFT may not use (6 atoms): 8 s on 4 vCPUs (Intel Xeon).", "r²SCAN single point, 5 runs (6 atoms): from 8 s (400 k-points, spin-polarised, light settings) to 16 s (882 k-points) on 4 vCPUs (AMD EPYC), summing to 55 s.", "r²SCAN relaxation (6 atoms, 400 k-points, 5 steps): 14 s on 4 vCPUs (AMD EPYC).", "r²SCAN single point with band energies (6 atoms, 540 k-points, bands at 202 k-points): 16 s on 4 vCPUs (AMD EPYC).", "Together these used 6.2 vCPU-minutes."]}}